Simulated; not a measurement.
{"formula": "BaCr2(P2O7)2", "space_group": "P-1", "property": "band gap and magnetic moments under pressure", "method": {"name": "r²SCAN+U (U = 1 eV on Cr), from cells of slightly less and more volume with the shape and atoms relaxed, at 0 K", "program": "dft", "known_error": "In our tests of r²SCAN on nine mostly stiff crystals without moments, the gap's dE/d ln V was on average 1.0 eV from the measured one and its dE/dP 7 meV per GPa, though a soft crystal's error per GPa can be many times that, and those tests say nothing of a magnet's slopes."}, "notes": ["The remaining notes are on the crystal's structure and ground state.", "In our tests on oxides, the gap in r²SCAN with a U missed measured ones by 0.5 eV on average, and was about as often too wide as too narrow.", "r²SCAN+U can choose the wrong magnetic order, or give one to a crystal that really has none."], "structure": {"cell": {"a": 6.151, "b": 6.2, "c": 7.812, "alpha": 96.53, "beta": 101.63, "gamma": 105.53}, "sites": [["Ba", "1a", 0, 0, 0], ["Cr", "2i", 0.3746, 0.6916, 0.2263], ["P", "2i", 0.181, 0.4619, 0.805], ["P", "2i", 0.4822, 0.2471, 0.3355], ["O", "2i", 0.0685, 0.684, 0.2703], ["O", "2i", 0.2138, 0.6395, 0.9675], ["O", "2i", 0.2574, 0.6019, 0.6559], ["O", "2i", 0.3156, 0.3649, 0.2386], ["O", "2i", 0.3297, 0.3028, 0.8398], ["O", "2i", 0.4314, 0.0193, 0.2155], ["O", "2i", 0.4664, 0.2329, 0.5226]], "relaxed_in": "r²SCAN+U (U = 1 eV on Cr)", "starting_structure": "a calculated one from the Materials Project"}, "values": {"gap_slope_with_pressure_meV_per_GPa": 65.9, "gap_slope_with_log_volume_eV": -3.96, "least_direct_gap_slope_with_log_volume_eV": -3.96, "log_moment_slope_with_log_volume": 0.02, "hydrostatic_bulk_modulus_GPa": 60.1}, "ground_state": {"method": "r²SCAN+U", "program": "dft", "energy_above_hull_meV_per_atom": 0, "band_gap_eV": 3.58, "magnetic_order": "antiferromagnetic"}, "notes_on_the_results": {"notes": ["With 2% less and more volume (steps of 0.02 in ln V), and the shape and atoms relaxed, in the same magnetic order, the pressure changes by +1.24 and −1.17 GPa, which is a bulk modulus of 60.1 GPa. Each 1% of volume changes a by 0.26%, b by 0.24% and c by 0.47%, and the angles too.", "The r²SCAN+U gap changes by +77 meV when squeezed and by −81 meV when stretched, so dE/d ln V is −3.96 eV and dE/dP is 65.9 meV per GPa.", "The gap stays direct, so the least direct gap has nearly the same slope.", "The integral of the spin density's size, which is 0.30 μB per atom, changes by −0.04% when squeezed and by +0.04% when stretched, so d ln m/d ln V is 0.02."]}, "run_times": {"this_property": ["r²SCAN+U relaxation in a fixed cell, 9 runs (42 atoms, 72 k-points, spin-polarised): from 57 s (4 steps) to 2.4 min (6 steps) on 16 vCPUs (AMD EPYC), summing to 15 min.", "r²SCAN+U single point with band energies, 3 runs (42 atoms, 72 k-points, bands at 60 k-points, spin-polarised): 68 to 83 s each on 16 vCPUs (AMD EPYC), summing to 3.7 min.", "Together these used 5.1 vCPU-hours."]}}